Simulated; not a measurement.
{"material": "amorphous Si₆₈B₂₂Mg₁₀ oxide", "nominal_atomic_percent": {"B": 7.89, "Mg": 3.58, "O": 64.16, "Si": 24.37}, "how_its_cells_were_made": "The learned potential PET-MAD-S 1.6 cooled 6 melts of about 101 atoms (starting temperature 4300 to 4500 K) at 120 K/ps, with its pressure corrected to DFT's, to 45% of their starting temperature, and then to 300 K in a few ps. VASP, in r²SCAN+rVV10 without spin, then relaxed each glass's atoms and volume at 0 K. Springs kept the hot anions from pairing. So fast a quench leaves more disorder than a real glass has, and the composition may really crystallise or unmix.", "cell": "Number 1 of 6. One cell's values scatter about the glass's.", "atoms_in_the_cell": {"B": 8, "Mg": 4, "O": 64, "Si": 24}, "structure": {"method": "A learned potential's quench, last relaxed in r²SCAN+rVV10 by our DFT code.", "cubic_cell_side_angstrom": 11.239, "positions_angstrom": {"B": [[8.67, 6.1, 9.77], [4.42, 9.52, 2.45], [0.25, 9.01, 4.66], [9.87, 2.89, 11.01], [10.58, 5.12, 10.95], [5.42, 4.9, 4.37], [0.03, 4.29, 6.77], [7.34, 6.94, 7.94]], "Mg": [[8.94, 5.59, 6.08], [6.32, 2.12, 5.16], [1.89, 2.05, 10.74], [6.2, 3.82, 7.19]], "O": [[9.94, 6.11, 10.27], [5.16, 1.93, 6.71], [2.39, 6.61, 6.05], [5.56, 9.25, 3.11], [1.17, 7.45, 9.58], [5.69, 0.89, 9.0], [11.13, 5.79, 6.77], [3.51, 0.19, 7.85], [4.45, 5.89, 7.39], [0.42, 8.21, 5.75], [5.65, 4.76, 3.03], [1.38, 2.04, 1.31], [0.89, 3.85, 5.69], [10.52, 8.73, 3.78], [4.6, 5.96, 4.73], [4.47, 8.23, 6.09], [8.08, 10.32, 3.57], [7.72, 2.46, 6.51], [8.78, 2.1, 11.09], [10.67, 3.42, 3.54], [0.71, 5.06, 10.89], [6.12, 1.84, 0.06], [7.79, 0.33, 1.36], [4.03, 10.81, 2.26], [1.91, 3.92, 3.23], [5.82, 3.56, 9.28], [9.97, 1.66, 7.86], [3.68, 2.23, 10.26], [1.3, 0.39, 6.43], [2.93, 5.5, 9.54], [0.59, 5.96, 4.23], [8.27, 7.11, 8.97], [7.39, 2.94, 2.02], [1.07, 10.07, 4.39], [8.97, 5.99, 4.28], [5.71, 10.47, 6.92], [5.47, 6.18, 9.73], [9.95, 7.09, 1.92], [10.96, 2.46, 10.24], [3.59, 2.04, 2.88], [7.35, 5.77, 7.22], [2.48, 9.29, 10.92], [7.67, 7.85, 2.91], [2.41, 6.8, 0.54], [9.76, 9.79, 1.54], [0.91, 8.63, 1.69], [7.93, 5.49, 1.87], [1.61, 9.84, 8.46], [5.94, 4.05, 5.26], [0.44, 3.7, 8.03], [5.8, 0.9, 3.84], [3.61, 7.98, 8.9], [9.93, 1.52, 5.27], [9.92, 0.89, 2.76], [7.84, 5.03, 10.03], [1.07, 1.42, 3.91], [6.93, 8.8, 5.29], [3.6, 8.52, 2.02], [9.85, 3.89, 6.49], [6.55, 8.03, 7.71], [1.25, 1.23, 8.85], [5.91, 4.54, 0.51], [9.92, 4.11, 0.35], [3.31, 0.23, 4.67]], "Si": [[4.32, 0.69, 3.42], [1.75, 0.18, 4.9], [0.67, 4.35, 4.17], [8.66, 6.56, 2.84], [9.29, 2.35, 6.53], [6.73, 4.43, 1.91], [4.11, 6.42, 8.89], [10.61, 8.54, 2.16], [8.9, 10.92, 2.32], [6.25, 4.85, 10.22], [10.6, 1.84, 3.85], [5.22, 2.09, 9.98], [0.82, 6.64, 5.72], [1.94, 0.08, 7.89], [7.5, 1.82, 0.84], [7.05, 9.07, 3.71], [1.76, 6.18, 10.43], [2.07, 2.42, 2.65], [11.22, 2.29, 8.64], [3.99, 6.68, 6.02], [2.22, 8.69, 9.42], [2.35, 8.35, 1.02], [5.05, 0.59, 7.55], [5.9, 8.91, 6.52]]}}, "density": {"method": "The volume that VASP's r²SCAN+rVV10 gave after the learned potential's quench.", "known_error": "It was 4% from the measured density (root mean square) in 45 oxide glasses and dense films.", "g_per_cm3": 2.2}, "thermal_conductivity": {"method": "Calculated by the harmonic theory of Allen and Feldman, in r²SCAN+rVV10 without spin, by our plane-wave PAW DFT code. That relaxed the cell's atoms again at its volume, to 0.003 eV/Å, and found its force constants by perturbation theory, at 500 eV and Γ. They were interpolated to 4×4×4 wavevectors, with the long-ranged forces of the Born charges. A mode's diffusivity sums its couplings to the others by the heat flux, and we gave that sum's delta function a Gaussian's standard deviation of 1.6 meV, which is four spacings of the lower half of the modes. The modes have Bose–Einstein statistics, and the structure is frozen at every temperature. Anharmonicity, the long free paths of sound waves, any electrons' heat and a film's interfaces are left out.", "known_error": "It usually reads low, and it failed its check on films. For about 55 bulk oxide glasses at room temperature, it gave a median 0.8 of the measured value, and 0.65 to 1.1 for eight in ten. About a quarter of those were measured as diffusivities, which we multiplied by our own heat capacities. For 19 oxide and nitride films the median was 0.8 too, but that range was 0.5 to 1.6, and it predicted the changes between one laboratory's films no better than assuming none. In–Zn and In–Ga–Zn oxides read 0.45 to 0.75, and no oxide of Hf or Zr could be checked. Other temperatures are nearly unchecked, and the cold values can be much lower still, as Si₃N₄'s was at 100 K.", "at_300_k_w_per_m_k": 0.792, "along_x_y_and_z_at_300_k_w_per_m_k": [0.833, 0.778, 0.765], "by_temperature_w_per_m_k": {"100 K": 0.4, "150 K": 0.55, "200 K": 0.656, "250 K": 0.733, "300 K": 0.792, "400 K": 0.874, "500 K": 0.926, "600 K": 0.961}}, "dielectric_response": {"method": "Perturbation theory in r²SCAN+rVV10 by our DFT code, on a shifted 2×2×2 mesh, with the ions' part from the harmonic modes at Γ. One soft mode can dominate that part in a cell.", "known_error": "These weren't themselves checked against measurements. In 356 oxide cells both constants were a median 2% above those of a method in VASP, whose static constant erred by about 25% against measured oxides. That one was 1.6 to 1.8 times too high for five of nine films with much La or Zr, and only 0.4 to 0.6 of the four highest measured constants, those of Nb₂O₅, SrTa₂O₆, LaLuO₃ and a bismuth borate.", "electronic_dielectric_constant": 2.19, "static_dielectric_constant": 4.29, "mean_born_charges_e": {"B": 2.22, "Mg": 2.0, "O": -1.59, "Si": 3.16}}, "run_times": ["r²SCAN+rVV10 relaxation, perturbation theory with a field and Allen–Feldman sums in our DFT code (100 atoms): 368 s on 16 vCPUs (AMD EPYC)."]}